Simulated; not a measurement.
{"formula": "Rb2Ni(CO3)2", "space_group": "R-3m", "property": "effective masses", "method": {"name": "r²SCAN+U without spin–orbit coupling or phonons, as the bare bands' conductivity masses, averaged over each edge's carriers at 300 K", "program": "The DFT code and BoltzTraP2 26.3.1"}, "notes": ["A carrier's mass is the harmonic mean over directions.", "The distance to the next band is the least at one k-point, among the states within 0.1 eV of the edge.", "The masses are averaged over magnetic domains.", "The moments are held in their order, which a real crystal may have lost at 300 K. Another order, even of nearly the same energy, can halve or double a heavy mass.", "Values are capped at 50 mₑ. A heavier mass is only rough, and the interpolation's noise can make it far too light.", "These masses can depend strongly on the U, and with the same U two codes differed by a quarter in one of our tests. Real carriers in such a crystal may hop as small polarons, which are left out.", "The remaining notes are on the crystal's structure and ground state.", "In our tests on oxides of divalent Mn or Ni, the gap in r²SCAN with a U was mostly too narrow, by up to 1.8 eV.", "r²SCAN+U can choose the wrong magnetic order, or give one to a crystal that really has none."], "caution": "Some of these results are doubtful; see the notes after them.", "structure": {"cell": {"a": 5.205, "c": 18.241}, "sites": [["Rb", "6c", 0, 0, 0.209], ["Ni", "3a", 0, 0, 0], ["C", "6c", 0, 0, 0.3975], ["O", "18h", 0.1432, 0.8568, 0.6]], "relaxed_in": "r²SCAN+U (U = 2.4 eV on Ni)", "starting_structure": "a calculated one from the Alexandria database"}, "values": {"electron_mass_mₑ": 4.0, "electron_masses_by_direction_mₑ": {"in the ab plane": 2.7, "along c": "over 50"}, "electron_density_of_states_mass_mₑ": 7.5, "effective_density_of_conduction_states_at_300_K_per_cm3": 5.2e+20, "distance_to_the_next_conduction_band_of_its_spin_eV": 0.18, "hole_mass_mₑ": 2.2, "hole_masses_by_direction_mₑ": {"in the ab plane": 1.5, "along c": "over 50"}, "hole_density_of_states_mass_mₑ": 3.6, "effective_density_of_valence_states_at_300_K_per_cm3": 1.7e+20, "distance_to_the_next_valence_band_of_its_spin_eV": 0.17}, "ground_state": {"method": "r²SCAN+U", "program": "dft", "energy_above_hull_meV_per_atom": 50, "magnetic_order": "antiferromagnetic"}, "notes_on_the_results": {"notes": ["Electrons: 2.74 mₑ in the ab plane and 70 along c, with a harmonic mean of 4.03. Their density-of-states mass, with all bands and valleys, is 7.54 mₑ. At the edge's own wavevector, the next band of its spin lies 0.31 eV higher. Among the states within 0.1 eV of the edge, that vertical distance falls to about 0.18 eV.", "Holes: 1.47 mₑ in the ab plane and 130 along c, with a harmonic mean of 2.19. Their density-of-states mass, with all bands and valleys, is 3.62 mₑ. At the edge's own wavevector, the next band of its spin lies 0.29 eV lower. Among the states within 0.1 eV of the edge, that vertical distance falls to about 0.17 eV.", "The magnetic cell is twice as large as the crystal's primitive cell. That folds the bands, so the next band can be the same one, brought from another wavevector."], "on_the_method": {"known_error": "We have no test on magnets or on bands as narrow as its electrons', whose masses depend strongly on the functional and the U, and whose real carriers often hop as small polarons."}}, "run_times": {"this_property": ["r²SCAN+U single point with band energies, 5 runs (22 atoms, 144 k-points, spin-polarised): from 29 s (bands at 63 k-points) to 2.4 min (bands at 254 k-points) on 16 vCPUs (Intel Xeon), summing to 5.9 min.", "BoltzTraP2, band interpolation and Boltzmann transport (22 atoms, 12 bands, 575 irreducible k-points): 9 s on 4 vCPUs (AMD EPYC).", "Together these used 95 vCPU-minutes."]}}